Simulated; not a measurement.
{"formula": "Ba4NiOs2O12", "space_group": "R-3m", "property": "orbital make-up of the electronic states", "method": {"name": "r²SCAN+U (U = 2.4 eV on Ni), with Löwdin's projections of the states", "program": "our DFT code", "known_error": "In our tests on eleven compounds of Cr to Ni, VASP's U, which acts on other orbitals than our DFT code's, gave the d states 1 to 9 points more of the valence edge, in one made the lowest empty state another band's, and moved the d states' centre up by up to 0.4 eV and the anion's p down by up to 0.6 in the five where those were compared, while another choice of orbitals often changes a share by 10 to 60% of itself."}, "notes": ["Our DFT code projects the states on free atoms' orbitals, made orthogonal by Löwdin's method, and our own script averages over energy, so counts and shares are approximate.", "A shell's centre is the mean energy of the middle 80% of its filled states, over all its element's atoms, and its marks are the means around their 10% and 90% points. Its count includes its share of the bonds, so a formally empty shell has one too.", "What a shell has below the lowest energy that is counted, as in the 2s bands of N, O and F, is left out, so its count can be short.", "Energies are from the Fermi level, and states are counted down to −12 eV, or −17 for Ba 5p. A shell may have gaps between its marks, so its centre is a mean and needn't be a level. Weight in a distant band can pull a mark far out, and the centre too.", "The U lowers the filled states of the shell that it acts on and raises the empty ones, so these figures depend on its size.", "Densities of states are of both spins, and are converged to about 5%, except beside narrow peaks and in dips. Those at the Fermi level are averaged over about 0.1 eV, so beside a steep edge they take in its tail.", "The rest of the states lies in shells that aren't named, such as most elements' outer s, or in no orbital, as between the atoms. Most metals' empty p shells aren't projected on, so their neighbours' counts and shares take in part of that weight.", "The empty d shell of Ba is projected on for the shares, and not for the counts.", "The d shell of Ba is wide enough to take in part of the neighbours' states, so its weight at the Fermi level can be too high.", "These states are calculated without spin–orbit coupling, which would split Ba 5p and Os 5d.", "The remaining notes are on the crystal's structure and ground state.", "The magnetic orders were compared without spin–orbit coupling, which is strong on Os, and can change which is lowest.", "r²SCAN+U can choose the wrong magnetic order, or give one to a crystal that really has none."], "caution": "The crystal's structure or ground state is in some doubt; see the notes after the results.", "values": {"filled_shells": {"Ba 5p": {"electrons_per_atom": 5.9, "centre_eV": -11.87, "lower_mark_eV": -12.4, "upper_mark_eV": -10.3}, "Ni 3d": {"electrons_per_atom": 8.1, "centre_eV": -4.26, "lower_mark_eV": -6.5, "upper_mark_eV": -2.2}, "Os 5d": {"electrons_per_atom": 4.8, "centre_eV": -6.45, "lower_mark_eV": -7.3, "upper_mark_eV": -2.6}, "O 2p": {"electrons_per_atom": 5.0, "centre_eV": -3.7, "lower_mark_eV": -6.9, "upper_mark_eV": -1.9}}, "states_at_the_fermi_level_per_eV_per_atom": 0.27, "mean_states_per_eV_per_atom_in_ranges_from_the_fermi_level": {"−1.5 to 0 eV": 0.07, "−0.3 to 0 eV": 0.27, "0 to 0.3 eV": 0.53, "0 to 1.5 eV": 0.35}, "shares_at_the_fermi_level_percent": {"O 2p": 48, "Os 5d": 44, "Ba 5d": 4, "the rest": 3}, "states_at_the_fermi_level_per_eV_per_atom_of_its_element": {"Ba 5d": 0.055, "Ni 3d": 0.018, "Os 5d": 1.14, "O 2p": 0.21}}, "structure": {"cell": {"a": 5.694, "c": 27.623}, "sites": [["Ba", "6c", 0, 0, 0.1304], ["Ba", "6c", 0, 0, 0.2916], ["Ni", "3a", 0, 0, 0], ["Os", "6c", 0, 0, 0.4187], ["O", "18h", 0.1565, 0.8435, 0.4547], ["O", "18h", 0.1591, 0.8409, 0.623]], "relaxed_in": "r²SCAN+U (U = 2.4 eV on Ni)", "starting_structure": "a guess, made by putting other elements into another crystal's structure, and relaxing or resizing it with learned potentials"}, "ground_state": {"method": "r²SCAN+U", "program": "our DFT code", "energy_above_hull_meV_per_atom": 0, "magnetic_order": "ferromagnetic"}, "notes_on_the_results": {"notes": ["Within 1.5 eV of the Fermi level the density of states, per eV and atom and averaged over about 0.1 eV, is highest (0.68) at +0.35 eV. It stays above half of that from +0.03 to +0.97 eV. Unaveraged, it is under 0.002, as in a gap or a very light band, from about −1.59 to −0.44 eV.", "The remaining notes are on the crystal's structure and ground state.", "The Os ions lie on a symmetry axis and, by a rough count from the net moment, may have their d level partly filled. Uniform strains that split it led to no clearly lower state, but no run started from a Jahn–Teller distortion that alternates from ion to ion. So r²SCAN+U could have missed a gap that needs such a distortion, or an order of the orbitals or charges.", "The electrons with a U may settle in several states, and this is the lowest that a search found in this cell.", "The crystal comes out as a metal with its U, which suits insulators: a U favours moments, and an order of charges or orbitals that would open a gap can be missed."]}, "run_times": {"this_property": ["Our DFT code, r²SCAN+U single point with density of states, 2 runs (19 atoms, 8×8×8 k-mesh, 14×14×14 k-mesh for the density of states, spin-polarised): 2.8 to 4.5 min each on 16 vCPUs (Intel Xeon).", "Of these, the runs added for the analysis of the shells (methods run: r²SCAN+U) used 45 vCPU-minutes.", "Of these, the runs added for the analysis of the Fermi level (methods run: r²SCAN+U) used 71 vCPU-minutes.", "A calculation may also rest on runs that weren't added for it."]}}